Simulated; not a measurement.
{"formula": "CH4N8O4", "space_group": "Pc", "property": "orbital make-up of the electronic states", "method": {"name": "r²SCAN+rVV10, with Löwdin's projections of the states", "program": "our DFT code", "known_error": "In our tests on 61 crystals, our DFT code and VASP agreed within 0.05 eV on a centre and 1 point on a share nine times in ten, but another choice of orbitals often changes a share by 10 to 60% of itself, and typically moves a centre by 0.1 eV, or by 0.3 for an early metal's d and 0.7 for a metal's p."}, "notes": ["Our DFT code projects the states on free atoms' orbitals, made orthogonal by Löwdin's method, and our own script averages over energy, so counts and shares are approximate.", "A shell's centre is the mean energy of the middle 80% of its filled states, over all its element's atoms, and its marks are the means around their 10% and 90% points. Its count includes its share of the bonds, so a formally empty shell has one too.", "Energies are from the valence-band top, and states are counted down to −12 eV. A shell may have gaps between its marks, so its centre is a mean and needn't be a level. Weight in a distant band can pull a mark far out, and the centre too.", "The shares of the highest filled and the lowest empty state are means over any states that are degenerate with them. Those within 0.3 eV can differ, since a flatter band nearby can outweigh that state.", "The rest of the states lies in shells that aren't named, such as most elements' outer s, or in no orbital, as between the atoms.", "The remaining notes are on the crystal's structure and ground state.", "In a crystal of molecules, the gap in r²SCAN+rVV10 was typically 35 to 45% narrower than by G₀W₀ in our tests."], "caution": "Some of these results are doubtful; see the notes after them.", "values": {"filled_shells": {"C 2p": {"electrons_per_atom": 2.0, "centre_eV": -6.78, "lower_mark_eV": -11.8, "upper_mark_eV": -3.0}, "H 1s": {"electrons_per_atom": 0.5, "centre_eV": -8.27, "lower_mark_eV": -11.7, "upper_mark_eV": -5.6}, "O 2p": {"electrons_per_atom": 4.4, "centre_eV": -2.91, "lower_mark_eV": -8.0, "upper_mark_eV": -0.5}, "N 2p": {"electrons_per_atom": 3.0, "centre_eV": -5.27, "lower_mark_eV": -10.4, "upper_mark_eV": -0.6}}, "shares_within_0.3_eV_of_the_valence_band_top_percent": {"N 2p": 86, "O 2p": 12, "C 2p": 1, "the rest": 1}, "shares_within_0.3_eV_of_the_conduction_band_bottom_percent": {"O 2p": 56, "N 2p": 40, "the rest": 3}, "shares_of_the_highest_filled_state_percent": {"N 2p": 88, "O 2p": 11, "C 2p": 1, "the rest": 1}, "shares_of_the_lowest_empty_state_percent": {"O 2p": 57, "N 2p": 39, "H 1s": 1, "the rest": 3}}, "structure": {"cell": {"a": 4.507, "b": 9.402, "c": 8.915, "beta": 119.33}, "sites": [["C", "2a", 0.0002, 0.2215, 0.0004], ["H", "2a", 0.0944, 0.1989, 0.2624], ["H", "2a", 0.1575, 0.3688, 0.8872], ["H", "2a", 0.3044, 0.3913, 0.1081], ["H", "2a", 0.7535, 0.1334, 0.7462], ["O", "2a", 0.1074, 0.2334, 0.6802], ["O", "2a", 0.2627, 0.1877, 0.491], ["O", "2a", 0.3929, 0.4661, 0.3255], ["O", "2a", 0.7174, 0.4475, 0.601], ["N", "2a", 0.0737, 0.2501, 0.5364], ["N", "2a", 0.168, 0.3346, 0.9976], ["N", "2a", 0.6438, 0.4154, 0.454], ["N", "2a", 0.6733, 0.0299, 0.9266], ["N", "2a", 0.7773, 0.0514, 0.085], ["N", "2a", 0.8077, 0.132, 0.8713], ["N", "2a", 0.8288, 0.3277, 0.4075], ["N", "2a", 0.9798, 0.1678, 0.135]], "relaxed_in": "r²SCAN+rVV10", "starting_structure": "a measured one from the Crystallography Open Database"}, "ground_state": {"method": "r²SCAN+rVV10", "program": "our DFT code", "energy_above_hull_meV_per_atom": 574, "magnetic_order": "none"}, "notes_on_the_results": {"notes": ["What a shell has below the lowest energy that is counted, as in the 2s bands of N, O and F, is left out, so its count can be short. That limit may run through a band here, so the marks and centres of C 2p, H 1s and N 2p may depend on it."]}, "run_times": {"this_property": ["Our DFT code, r²SCAN+rVV10 single point with density of states (34 atoms, 72 k-points, 504-point k-mesh for the density of states): 2.4 min on 16 vCPUs (Intel Xeon)."]}}